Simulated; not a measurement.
{"formula": "BaCr2Se4", "space_group": "Pmmn", "property": "band gap and magnetic moments under pressure", "method": {"name": "r²SCAN+rVV10, from cells of slightly less and more volume with the shape and atoms relaxed, at 0 K", "program": "dft", "known_error": "In our tests of r²SCAN on nine mostly stiff crystals without moments, the gap's dE/d ln V was on average 1.0 eV from the measured one and its dE/dP 7 meV per GPa, though a soft crystal's error per GPa can be many times that, and those tests say nothing of a magnet's slopes."}, "notes": ["The remaining notes are on the crystal's structure and ground state.", "Without a U, the gap in r²SCAN+rVV10 of a compound with moments on an open d shell can be several times too narrow.", "r²SCAN+rVV10 can choose the wrong magnetic order, or give one to a crystal that really has none."], "caution": "Some of these results are doubtful; see the notes after them.", "structure": {"origin_choice": 2, "cell": {"a": 7.454, "b": 14.934, "c": 6.47}, "sites": [["Ba", "2a", 0.25, 0.25, 0.1408], ["Ba", "2b", 0.25, 0.75, 0.4743], ["Cr", "4c", 0, 0, 0], ["Cr", "4e", 0.25, 0.0008, 0.4958], ["Se", "4e", 0.25, 0.0914, 0.8238], ["Se", "4e", 0.25, 0.5908, 0.1588], ["Se", "8g", 0.0004, 0.5924, 0.6664]], "relaxed_in": "r²SCAN+rVV10", "starting_structure": "a guess, made by putting other elements into another crystal's structure, and relaxing or resizing it with learned potentials"}, "values": {"gap_slope_with_pressure_meV_per_GPa": 8.1, "gap_slope_with_log_volume_eV": -0.43, "least_direct_gap_slope_with_log_volume_eV": 0.17, "log_moment_slope_with_log_volume": 0.4, "hydrostatic_bulk_modulus_GPa": 52.8}, "ground_state": {"method": "r²SCAN+rVV10", "program": "dft", "energy_above_hull_meV_per_atom": 0, "band_gap_eV": 1.31, "magnetic_order": "antiferromagnetic", "kind_of_order_is_decided_in_this_method": false}, "notes_on_the_results": {"notes": ["With 2% less and more volume (steps of 0.02 in ln V), and the shape and atoms relaxed, in the same magnetic order, the pressure changes by +1.10 and −1.01 GPa, which is a bulk modulus of 52.8 GPa. Each 1% of volume changes a by 0.33%, b by 0.36% and c by 0.31%.", "The r²SCAN+rVV10 gap changes by +7 meV when squeezed and by −10 meV when stretched, so dE/d ln V is −0.43 eV and dE/dP is 8.1 meV per GPa.", "The least direct gap changes by −4 meV when squeezed and by +2 meV when stretched, so its dE/d ln V is 0.17 eV and its dE/dP is −3.2 meV per GPa.", "The integral of the spin density's size, which is 1.02 μB per atom, changes by −0.80% when squeezed and by +0.82% when stretched, so d ln m/d ln V is 0.40.", "A slope of under 1 eV in the volume is within the method's error, so even its sign is unsure.", "The remaining notes are on the crystal's structure and ground state.", "The magnetic order is undecided, since the lowest states are too close to rank with confidence.", "The gap depends on the order: in r²SCAN+rVV10 and on the same k-points, another state, with a net moment of 6.0 μB per formula unit, has a gap that is 0.22 eV narrower."]}, "run_times": {"this_property": ["r²SCAN+rVV10 relaxation in a fixed cell, 6 runs (28 atoms, 60 k-points, spin-polarised): from 57 s to 2.1 min (both of those: 3 steps) on 16 vCPUs, summing to 9.2 min.", "r²SCAN+rVV10 single point with band energies, 3 runs (28 atoms, 60 k-points, spin-polarised): from 50 s (bands at 25 k-points) to 70 s (bands at 27 k-points) on 16 vCPUs (Intel Xeon), summing to 2.9 min.", "Together these used 3.2 vCPU-hours."]}}